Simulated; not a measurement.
{"formula": "Hf2TiIr2In3", "space_group": "Amm2", "property": "Bader charges", "method": {"name": "r²SCAN, with Bader's analysis of the density", "program": "our DFT code", "known_error": "In our tests on over 100 crystals, our DFT code's and VASP's mean charges of an element differed by 0.01 e in the median, and by about 0.3 e at most, in perchlorates, where our DFT code's match a calculation with all the electrons."}, "notes": ["A Bader charge is not an oxidation state: in a salt it's usually smaller, and in an alloy it also counts how the atoms share the space.", "Our own script averages the atoms' charges, and gives any maximum of the density on a bond between two like atoms of a non-metal or metalloid to those atoms.", "Electrons between the atoms, as in an electride, count as an atom's unless the density has a maximum there.", "The values leave out spin–orbit coupling."], "structure": {"cell": {"a": 3.158, "b": 12.973, "c": 7.436}, "sites": [["Hf", "4d", 0, 0.2101, 0], ["Ti", "2a", 0, 0, 0.37], ["Ir", "4e", 0.5, 0.1625, 0.2933], ["In", "2b", 0.5, 0, 0.0274], ["In", "4e", 0.5, 0.1139, 0.673]], "relaxed_in": "r²SCAN", "starting_structure": "a calculated one from the Open Quantum Materials Database"}, "values": {"mean_charges_e": {"Hf": 1.61, "Ti": 1.43, "Ir": -1.91, "In": -0.28}, "mean_basin_volumes_Å3": {"Hf": 13.9, "Ti": 10.8, "Ir": 23.8, "In": 22.1}}, "ground_state": {"method": "r²SCAN", "program": "our DFT code", "energy_above_hull_meV_per_atom": 14, "magnetic_order": "none"}, "run_times": {"this_property": ["Our DFT code, r²SCAN single point with Bader charges (8 atoms, 600 k-points): 58 s on 4 vCPUs (AMD EPYC)."]}}